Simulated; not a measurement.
{"property": "XPS core-level shifts at a defect", "host": "anatase TiO₂", "formula": "TiO2", "space_group": "I4_1/amd", "defect": "Al on a site of Ti", "symbol": "Al_Ti(-1)", "charge": -1, "series": ["Core-level shifts of the host's atoms around a guest on a site of Ti in anatase TiO₂"], "method": "Every value is calculated by DFT, and not measured, in the plane-wave PAW program VASP 6.6.1. The cell has 162 sites, on a lattice from r²SCAN in our DFT code, with one mean-value k-point, a cutoff of 410 eV and the PAW files Al_GW, O and Ti_sv. The start is the lowest state of this charge in an earlier search of many sites, shapes and spins, in r²SCAN and HSE06. Its relaxation is in the meta-GGA r²SCAN, as a closed shell. That state's bonds, charges and core levels are used to choose at most three atoms, within 5.5 Å of the defect. On that structure, r²SCAN, the screened hybrid HSE06 and the GGA PBEsol give each one's binding energy as the difference of two total energies (ΔSCF), without and with a whole core hole. Its electron leaves the cell, the valence electrons relax, and the atoms and the other core electrons are held. The hole has no spin, and there is no spin–orbit coupling. Such an energy holds a constant of the PAW file, so only its shift is given, from a reference in the same supercell. Our own code aligns each cell with the perfect one by its far atoms' core levels, and takes out the potential of a charged defect's images, as Kumagai and Oba's point charges (Phys. Rev. B 89, 195205) in the crystal's calculated static permittivity. Bader charges are from critic2, with the smooth valence density summed in the whole density's basins, so they can differ from all-electron ones. The warm-ups start from neutral atoms' density, which in a charged cell draws a harmless warning from VASP's mixer (BRMIX).", "definitions": "A positive shift is to a higher binding energy. It's that between two peaks of one sample, with one Fermi level, in the limit of few defects. A defect that moves the Fermi level also moves all the peaks together, which isn't counted. A charged defect's own potential is counted, with no screening by free carriers or by a nearby defect of the other sign. The initial-state part is from the Kohn–Sham core level in the ground state, and the screening part is the rest, which is negative where the electrons screen the hole better than at the reference. The final state is the one that an SCF with a closed shell reached, and there are no satellites, widths or intensities. Few atoms lie beside a dilute defect, so a shift doesn't show that its peak could be seen. A small v is a vacancy.", "lab_check": "This method missed its lab check, whose mark was a mean miss of 25%. On 36 shifts of a host's atom with one or two known bonds changed, r²SCAN's mean miss was 0.63 eV, or 56% of the measured shifts' mean size (59% in HSE06 and 52% in PBEsol). Of the 34 that were measured at 0.3 eV or more, it gave 33 the right sign and 1 almost no shift, but it gave the smaller shift of Si–H in silicon the wrong sign. All are lines of O, C, Si, Ge or As, so no metal's line was checked, and none was measured at a lone defect in a bulk crystal. They are of the same bond at a surface, at an interface or in a film, where its strain, screening and charge differ. Our shift was too large in 13 of the 14 where our defect was charged (mostly O–H), and too small in 15 of the 22 where it was neutral. On 6 shifts between two forms of a guest, mostly in heavily doped or implanted samples, r²SCAN's mean miss was 2.55 eV (89%), with every sign right. Most of that miss is from two shifts in SiO₂ between forms of opposite charge, which it made about 2.5 times too large.", "known_error": "In our tests in r²SCAN, a cell about twice as large moved 35 shifts at 16 charged defects by a mean 0.02 eV (1.5% of their mean size) and at most 0.08, and 12 shifts at 6 neutral ones by a mean 0.04 eV (6%) and at most 0.15, at a deep defect in silicon. A cutoff of 600 eV with harder PAW files for the light elements moved 20 shifts by a mean 0.01 eV (0.7%). Like atoms' core levels in the perfect cells differ by up to 0.04 eV, and mostly by under 0.01, so a shift of under 0.1 eV means little. Searching 61 defects again, with three times the random moves, found a lower state at 7 of their 183 stable charges (4%).", "notes": ["Al's own line isn't given, as this defect is the reference for Al's other forms in this crystal."], "lines": [{"line": "O 1s", "atom": "O7", "which": "the O whose bonds the defect changes most, or one of several such, which is on or near a site of its own, 1.9 Å from the nearest part of the defect", "neighbours_in_r²SCAN": "2 Ti at 1.90 Å and 1 Al at 1.92 Å", "Bader_charge_in_r²SCAN_e": -1.26, "against": "the line of O in the perfect crystal", "shift_eV": {"r²SCAN": -0.12, "HSE06": -0.17, "PBEsol": -0.1}, "agreement_between_methods": "The three methods don't settle the sign, as at least one is within 0.1 eV of zero. They span 0.07 eV, or 54% of their mean size.", "parts_in_r²SCAN_eV": {"initial_state": -0.37, "screening": 0.25}, "alignment_and_images_included_in_r²SCAN_eV": -0.09, "reference_sites_in_r²SCAN": [{"neighbours": "3 Ti at 1.93 to 1.99 Å", "Bader_charge_e": -1.16}]}, {"line": "Ti 2p", "atom": "Ti12", "which": "of the Ti at and around the defect, the one with the largest initial-state shift, which is on or near a site of its own, 3.7 Å from the nearest part of the defect", "neighbours_in_r²SCAN": "6 O at 1.87 to 2.00 Å", "Bader_charge_in_r²SCAN_e": 2.32, "against": "the line of Ti in the perfect crystal", "shift_eV": {"r²SCAN": -0.13, "HSE06": -0.15, "PBEsol": -0.12}, "agreement_between_methods": "The three methods agree on the sign. They span 0.03 eV, or 22% of their mean size.", "parts_in_r²SCAN_eV": {"initial_state": -0.17, "screening": 0.04}, "alignment_and_images_included_in_r²SCAN_eV": -0.09, "reference_sites_in_r²SCAN": [{"neighbours": "6 O at 1.93 to 1.99 Å", "Bader_charge_e": 2.33}]}], "structure_in_r²SCAN": {"shape": "One Al lies on a 6-fold site of Ti, with 6 O at 1.90 to 1.92 Å.", "largest_force_eV_per_Å": 0.02, "triplet_above_the_closed_shell_at_this_structure_and_k_point_eV": 2.88, "nearest_and_most_shifted_atoms": {"columns": "atom, x, y and z (Å from the defect's middle), Bader charge (e), and initial-state shift (eV; O 1s and Ti 2p) from its own site in the perfect crystal, or for one of the defect's own atoms from its reference", "rows": ["Al1 0.000 0.000 0.000 +2.52 –", "O2 -0.001 1.863 -0.366 -1.26 -0.36", "O3 -1.864 0.001 0.367 -1.26 -0.35", "O4 1.865 0.001 0.368 -1.26 -0.35", "O5 0.000 -1.865 -0.367 -1.26 -0.35", "O6 0.000 -0.001 1.917 -1.26 -0.37", "O7 0.000 0.000 -1.917 -1.26 -0.37", "Ti8 1.850 -0.001 2.361 +2.32 -0.12", "Ti9 0.001 -1.850 -2.361 +2.32 -0.12", "Ti10 -0.002 1.849 -2.365 +2.32 -0.12", "Ti11 -1.850 0.001 2.367 +2.32 -0.12", "Ti12 -3.698 -0.001 0.002 +2.32 -0.17", "Ti13 0.002 3.699 0.001 +2.32 -0.17", "Ti14 -0.001 -3.703 0.000 +2.32 -0.16", "Ti15 3.704 0.002 0.002 +2.32 -0.16", "O16 1.889 1.888 -2.798 -1.17 -0.07"]}, "primitive_cell_Å": ["-3.7775 0.0000 0.0000", "0.0000 -3.7775 0.0000", "1.8888 1.8888 4.7904"], "supercell_matrix": [[2, -1, 2], [1, -2, -2], [4, 1, 1]], "nearest_image_Å": 12.8}, "run_times": ["r²SCAN relaxation in VASP, with core levels and a triplet's single point (162 atoms): 1,189 s on 16 vCPUs (AMD EPYC).", "r²SCAN relaxation of the perfect cell in VASP, with core levels and Bader charges (162 atoms): 393 s on 16 vCPUs (AMD EPYC).", "r²SCAN single point in VASP, and its Bader charges in critic2, 2 runs (162 atoms): 346 to 612 s each on 16 vCPUs (AMD EPYC).", "r²SCAN single points without a core hole and with each, in VASP, from a semilocal warm-up, 3 runs (162 atoms): 614 to 2,325 s each on 16 vCPUs (AMD EPYC, Intel Xeon).", "HSE06 single point without a core hole, in VASP, from a semilocal warm-up, 2 runs (162 atoms): 1,443 to 2,574 s each on 16 vCPUs (AMD EPYC, Intel Xeon).", "HSE06 single point with a core hole, in VASP, from a semilocal warm-up, 4 runs (162 atoms): 1,610 to 4,871 s each on 16 vCPUs (AMD EPYC, Intel Xeon).", "PBEsol single points without a core hole and with each, in VASP, from a semilocal warm-up, 3 runs (162 atoms): 368 to 609 s each on 16 vCPUs (AMD EPYC).", "PBEsol single point without a core hole, in VASP, from a semilocal warm-up (162 atoms): 159 s on 16 vCPUs (AMD EPYC)."]}